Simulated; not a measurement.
{"formula": "Y6Mg5In", "space_group": "Cmmm", "property": "plasma frequency and Fermi velocity", "method": {"name": "r²SCAN", "program": "The DFT code and BoltzTraP2 26.3.1", "known_error": "In our tests on 28 metals, its plasma frequencies missed the measured ones by 13% in the median and were mostly too high, most of all in the magnets Fe and FeSn, at 1.7 and 2.6 times the measured."}, "notes": ["BoltzTraP2 interpolated the bands from 1881 irreducible k-points. The sums over the Fermi surface are at 300 K, without spin–orbit coupling. The plasma frequency is Drude's, unscreened. All electrons are taken to have one mean free path λ, which isn't calculated. Correlations that make electrons heavier are left out."], "structure": {"cell": {"a": 5.375, "b": 16.15, "c": 7.578}, "sites": [["Y", "4k", 0, 0, 0.2514], ["Y", "8n", 0, 0.3342, 0.2501], ["Mg", "2b", 0.5, 0, 0], ["Mg", "4i", 0, 0.1669, 0], ["Mg", "4j", 0, 0.171, 0.5], ["In", "2c", 0.5, 0, 0.5]], "relaxed_in": "r²SCAN", "starting_structure": "a calculated one from the Alexandria database"}, "values": {"plasma_frequency_eV": 3.01, "rms_fermi_velocity_1e5_m_per_s": 3.02, "resistivity_times_mean_free_path_1e-16_ohm_m2": 17.8, "lowest_plasma_frequency_eV": 2.74, "highest_plasma_frequency_eV": 3.33, "resistivity_times_mean_free_path_along_best_axis_1e-16_ohm_m2": 14.8, "resistivity_times_mean_free_path_along_worst_axis_1e-16_ohm_m2": 21.3}, "ground_state": {"method": "r²SCAN", "program": "dft", "energy_above_hull_meV_per_atom": 0, "magnetic_order": "none"}, "notes_on_the_results": {"notes": ["The plasma frequency is 3.33 eV along a, 2.92 along b and 2.74 along c, with a root mean square of 3.01. On their own k-mesh, these sums have 1.04 states per eV and atom at the Fermi level.", "The resistivity times λ is 14.8 × 10⁻¹⁶ Ω m² along a, 18.6 along b and 21.3 along c, with a harmonic mean of 17.8."]}, "run_times": {"this_property": ["r²SCAN single point with band energies, 9 runs (12 atoms, 144 k-points): from 9 s (bands at 50 k-points) to 67 s (bands at 1,881 k-points) on 16 vCPUs (AMD EPYC), summing to 3.7 min.", "BoltzTraP2, band interpolation and Boltzmann transport, 5 runs (12 atoms, 8 bands): from 4 s (50 irreducible k-points) to 28 s (1,881 irreducible k-points) on 4 vCPUs (AMD EPYC), summing to 46 s.", "Together these used 63 vCPU-minutes."]}}